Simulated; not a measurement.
{"formula": "La2Ag2O2TeSe", "space_group": "P4mm", "property": "self-trapping of a carrier as a small polaron", "of": {"carrier": "hole"}, "method": {"name": "r²SCAN supercell at one k-point, searched from several distortions in PBEsol, with the carrier's self-interaction avoided by taking its energy from an orbital of the distorted, neutral cell and its forces from a run with a twentieth of it", "program": "VASP 6.6.1, with our DFT code for the permittivities", "known_error": "In 34 cases in oxides and halides, of which only three were free holes, it agreed with measurement on whether a carrier traps itself."}, "notes": ["Only a few of the crystal's bonds and sites were distorted, so a trap elsewhere isn't ruled out.", "The values leave out spin–orbit coupling.", "The remaining notes are on the crystal's structure and ground state.", "r²SCAN puts Cu's and Ag's filled d levels too high, so such a compound's gap is typically 0.6 to 1.1 eV too narrow, and can close.", "With spin–orbit coupling a gap in r²SCAN is usually too narrow, so it needn't be nearer the real one than the gap without."], "structure": {"cell": {"a": 4.183, "c": 9.701}, "sites": [["Ag", "2c", 0.5, 0, 0], ["La", "1a", 0, 0, 0.3555], ["La", "1b", 0.5, 0.5, 0.5995], ["O", "2c", 0.5, 0, 0.4788], ["Te", "1a", 0, 0, 0.7943], ["Se", "1b", 0.5, 0.5, 0.1888]], "relaxed_in": "r²SCAN", "starting_structure": "a calculated one from the Open Quantum Materials Database"}, "values": {"trapping_energy_eV": 0.0}, "ground_state": {"method": "r²SCAN", "program": "our DFT code", "energy_above_hull_meV_per_atom": 3, "magnetic_order": "none"}, "notes_on_the_results": {"notes": ["The supercell has 64 atoms, and its images lie 11.8 Å apart. In that cell, at one mean-value k-point, away from Γ, VASP relaxed seven starting distortions with PBEsol, in which none bound the hole, and then the likeliest of them with r²SCAN. In r²SCAN, at that k-point, the undistorted cell's highest filled orbital is 48% on Te, 25% on Ag, 17% on Se and 6% on La, counting only what lies within spheres about the atoms.", "No self-trapped hole was found. From the likeliest starting structure it spread too far to count as localised in both functionals, even when the forces that it exerts on the atoms were artificially increased. So the trapping energy is given as 0. A large polaron, wider than the cell, isn't ruled out.", "A starting distortion around a single atom was calculated for Te, Ag, Se and O, and for no other element."]}, "run_times": {"this_property": ["Our DFT code, r²SCAN single point (8 atoms, 64 k-points): 11 s on 4 vCPUs (AMD EPYC).", "Our DFT code, r²SCAN DFPT Γ-point phonons, permittivity and Born charges with their ground state (8 atoms, 100 k-points, further k-points of its own for the field's response): 39 s on 16 vCPUs (AMD EPYC)."]}}